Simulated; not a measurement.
{"formula": "FeCo2Pt", "space_group": "I-4m2", "property": "band gap", "method": {"name": "HSE06, without phonons or spin–orbit coupling", "program": "dft", "known_error": "In our tests HSE06 closed several narrow gaps, of up to 0.3 eV, and an optical one of 0.75 eV. A zero can also be false where the real crystal has a lower symmetry."}, "notes": ["The remaining notes are on the crystal's structure and ground state.", "r²SCAN puts the magnetic metals Cr, Fe and Co too low in energy beside many of their compounds, so one that has been made can seem unstable, most of all where that element is among its competing phases.", "r²SCAN can give a metal moments that are too large, or that the real one lacks, and can choose the wrong order."], "structure": {"cell": {"a": 3.68, "c": 7.323}, "sites": [["Fe", "2a", 0, 0, 0], ["Co", "2b", 0, 0, 0.5], ["Co", "2c", 0, 0.5, 0.25], ["Pt", "2d", 0, 0.5, 0.75]], "relaxed_in": "r²SCAN", "starting_structure": "a calculated one from the Alexandria database"}, "values": {"band_gap_eV": 0.0}, "ground_state": {"method": "r²SCAN", "program": "dft", "energy_above_hull_meV_per_atom": 71, "band_gap_eV": 0.0, "band_gap_with_spin_orbit_eV": 0.0, "magnetic_order": "ferromagnetic"}, "notes_on_the_results": {"notes": ["Neither spin has a gap at the Fermi level in HSE06."]}, "run_times": {"this_property": ["HSE06 single point with band energies (4 atoms, 432 k-points, bands at 14 k-points, spin-polarised): 50 s on 16 vCPUs (AMD EPYC).", "HSE06 single point (4 atoms, 432 k-points, spin-polarised): 30 s on 16 vCPUs (AMD EPYC).", "Together these used 21 vCPU-minutes."]}}